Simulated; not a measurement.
{"formula": "Tm3Ni7B2", "space_group": "P6_3/mmc", "property": "Bader charges", "method": {"name": "r²SCAN, with Bader's analysis of the density", "program": "our DFT code", "known_error": "In our tests on ten compounds of lanthanides with 4f in the core, our DFT code's charge on the lanthanide was 0.03 to 0.08 e higher than VASP's, and no other element's differed by more."}, "notes": ["Sites are numbered by element in the order of the structure's list, and are given only where an element's atoms differ by 0.05 e or more.", "A Bader charge is not an oxidation state: in a salt it's usually smaller, and in an alloy it also counts how the atoms share the space.", "Our own script averages the atoms' charges, and gives any maximum of the density on a bond between two like atoms of a non-metal or metalloid to those atoms.", "Electrons between the atoms, as in an electride, count as an atom's unless the density has a maximum there.", "The remaining notes are on the crystal's structure and ground state.", "Tm is calculated as trivalent, with its 4f electrons held in the core, so their moment and levels are left out. Its PAW file is pslibrary's, regenerated with an added f projector that was set by agreement with VASP."], "values": {"mean_charges_e": {"Tm": 1.46, "Ni": -0.53, "B": -0.35}, "charges_of_unlike_sites_e": {"Tm1": 1.59, "Tm2": 1.4, "Ni1": -0.72, "Ni2": -0.49}, "mean_basin_volumes_Å3": {"Tm": 14.2, "Ni": 13.3, "B": 8.0}}, "structure": {"cell": {"a": 4.988, "c": 14.1}, "sites": [["Tm", "2c", "1/3", "2/3", 0.25], ["Tm", "4f", "1/3", "2/3", 0.0325], ["Ni", "2a", 0, 0, 0], ["Ni", "12k", 0.1656, 0.3312, 0.6481], ["B", "2b", 0, 0, 0.25], ["B", "2d", "1/3", "2/3", 0.75]], "relaxed_in": "r²SCAN", "starting_structure": "a calculated one from the Materials Project"}, "ground_state": {"method": "r²SCAN", "program": "our DFT code", "energy_above_hull_meV_per_atom": 0, "magnetic_order_without_4f_moments": "none"}, "run_times": {"this_property": ["Our DFT code, r²SCAN single point with Bader charges (24 atoms, 400 k-points): 37 s on 16 vCPUs (AMD EPYC)."]}}